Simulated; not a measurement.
{"formula": "V3Rh3Ir2", "space_group": "Immm", "property": "Mössbauer parameters", "of": {"nucleus": "193Ir"}, "method": {"name": "r²SCAN", "program": "dft", "known_error": "These runs use the DFT code's usual PAW data, as the ground state did."}, "notes": ["The hyperfine field rests on the calculated magnetic order, leaves out its orbital and dipolar parts, which can be as large, and isn't given as a value. It has hardly been tested at this nucleus, and may be several times off.", "Spin–orbit coupling is left out, which can move the gradients at and beside Ir. In our tests it moved some heavy elements' by next to nothing, and Bi's in Bi₂Se₃ by over half.", "The gradients are those of the magnetic state, whose order, uneven filling of the orbitals or slight distortion can give a site a gradient or an asymmetry that the structure's symmetry forbids.", "The remaining notes are on the crystal's structure and ground state.", "r²SCAN can give a metal moments that are too large, or that the real one lacks, and can choose the wrong order."], "caution": "The crystal's structure or ground state is in some doubt; see the notes after the results.", "structure": {"cell": {"a": 3.68, "b": 3.893, "c": 15.357}, "sites": [["V", "2a", 0, 0, 0], ["V", "4j", 0.5, 0, 0.3669], ["Rh", "2c", 0.5, 0.5, 0], ["Rh", "4j", 0.5, 0, 0.1212], ["Ir", "4i", 0, 0, 0.2541]], "relaxed_in": "r²SCAN", "starting_structure": "a calculated one from the Alexandria database"}, "values": {"sites": {"Ir": {"isomer_shift_mm_per_s": 1.11, "quadrupole_splitting_mm_per_s": -0.75, "Vzz_1e21_V_per_m2": -4.67, "asymmetry": 0.54, "Vzz_axis": "along b", "contact_hyperfine_field_T": null}}}, "ground_state": {"method": "r²SCAN", "program": "dft", "energy_above_hull_meV_per_atom": 87, "magnetic_order": "ferromagnetic", "kind_of_order_is_decided_in_this_method": false}, "notes_on_the_results": {"notes": ["The parameters are for atoms at rest. Velocities are for the γ ray of 73 keV. The splitting has the sign of eQVzz, for the ground level's tabulated quadrupole moment Q of +751 mb (Stone, IAEA, INDC(NDS)-0833, 2021).", "At Ir the calculation gives a contact hyperfine field of −12.3 T, counted as positive along the crystal's net spin moment.", "By Löwdin's projections in the DFT code, Ir's d orbitals hold 7.90 electrons, and dxy + dx²−y² − (dxz + dyz)/2 − dz² is +0.03, with z along the axis of Vzz. These counts move charge from anions to cations, so they compare only between sites with like neighbours, and to about 0.03 electron. A positive imbalance makes Vzz more positive, but uneven p orbitals, which aren't counted, often outweigh it.", "The isomer shift is against Ir metal, from the density at the nucleus by a straight line that is fitted to the measured shifts of 7 sites. So few sites make the known error itself unsure, and five of them are complex ions, which we calculated in salts of our own choice.", "The remaining notes are on the crystal's structure and ground state.", "The magnetic order is undecided, since the lowest states are too close to rank with confidence."]}, "run_times": {"this_property": ["r²SCAN single point with electric field gradients (8 atoms, 4,096 k-points, spin-polarised): 2.8 min on 16 vCPUs (Intel Xeon).", "r²SCAN single point with electric field gradients on a coarser k-mesh as a check (8 atoms, 1,728 k-points, spin-polarised): 99 s on 16 vCPUs (Intel Xeon).", "r²SCAN single point (8 atoms, 1,024 k-points, spin-polarised): 39 s on 16 vCPUs (AMD EPYC).", "Together these used 81 vCPU-minutes."]}}